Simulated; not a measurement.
{"series": "Cd in silicides, on a metal's site", "what_changes": "the host", "about": "These values are gathered from the members' own records, and the series may have further members that aren't given here. A pair of members is compared in the methods that have both. The methods disagree on it if two put it in opposite orders, each by more than any stated margin, and it's otherwise too close to tell if one is within that margin. Signs are counted likewise. A percentage is null where the mean size is within the margin. Agreement between methods doesn't show that they're right.", "quantities": [{"quantity": "the solution energy from the guest's element, with the replaced atom going to its own pure element, in eV", "methods_and_checks": [{"for": ["C49 TiSi₂ (Ti site)", "TiSi (Ti site)", "TiSi₂ (Ti site)", "Ti₅Si₃ (Ti site)", "CoSi₂ (Co site)", "NiSi (Ni site)", "NiSi₂ (Ni site)", "Ni₂Si (Ni site)", "Ni₃Si (Ni site)", "ZrSi₂ (Zr site)", "NbSi₂ (Nb site)", "MoSi₂ (Mo site)", "Mo₃Si (Mo site)", "CsCl-type RuSi (Ru site)", "RhSi (Rh site)", "Pd₂Si (Pd site)", "TaSi₂ (Ta site)", "WSi₂ (W site)", "IrSi (Ir site)"], "about": "Calculated in the DFT code at 0 K, at r²SCAN's structures, which began from a learned potential's search. The other methods are single points. These solution energies haven't been checked against measurements."}, {"for": ["VSi₂ (V site)", "CoSi (Co site)"], "about": "The other methods are single points. These solution energies haven't been checked against measurements."}], "members": [{"member": "C49 TiSi₂ (Ti site)", "r²SCAN": 5.43, "PBEsol": 5.23, "RPBE": 5.0, "optB86b-vdW": 5.09}, {"member": "TiSi (Ti site)", "r²SCAN": 3.99, "PBEsol": 3.8, "RPBE": 3.73, "optB86b-vdW": 3.77}, {"member": "TiSi₂ (Ti site)", "r²SCAN": 4.25, "PBEsol": 4.05, "RPBE": 4.01, "optB86b-vdW": 3.99}, {"member": "Ti₅Si₃ (Ti site)", "r²SCAN": 2.01, "PBEsol": 1.85, "RPBE": 1.92, "optB86b-vdW": 1.85}, {"member": "VSi₂ (V site)"}, {"member": "CoSi (Co site)"}, {"member": "CoSi₂ (Co site)", "r²SCAN": 3.84, "PBEsol": 3.94, "RPBE": 3.85, "optB86b-vdW": 3.89}, {"member": "NiSi (Ni site)", "r²SCAN": 3.65, "PBEsol": 3.51, "RPBE": 3.46, "optB86b-vdW": 3.44}, {"member": "NiSi₂ (Ni site)", "r²SCAN": 5.41, "PBEsol": 4.91, "RPBE": 4.62, "optB86b-vdW": 4.64}, {"member": "Ni₂Si (Ni site)", "r²SCAN": 2.71, "PBEsol": 2.67, "RPBE": 2.58, "optB86b-vdW": 2.57}, {"member": "Ni₃Si (Ni site)", "r²SCAN": 2.17, "PBEsol": 2.05, "RPBE": 2.04, "optB86b-vdW": 1.96}, {"member": "ZrSi₂ (Zr site)", "r²SCAN": 4.76, "PBEsol": 4.76, "RPBE": 4.54, "optB86b-vdW": 4.63}, {"member": "NbSi₂ (Nb site)", "r²SCAN": 4.62, "PBEsol": 4.25, "RPBE": 4.33, "optB86b-vdW": 4.22}, {"member": "MoSi₂ (Mo site)", "note": "Its own record lists a doubt.", "r²SCAN": 5.25, "PBEsol": 4.82, "RPBE": 4.86, "optB86b-vdW": 4.72}, {"member": "Mo₃Si (Mo site)", "r²SCAN": 3.43, "PBEsol": 3.34, "RPBE": 3.37, "optB86b-vdW": 3.3}, {"member": "CsCl-type RuSi (Ru site)", "note": "Its own record lists a doubt.", "r²SCAN": 5.13, "PBEsol": 4.68, "RPBE": 4.68, "optB86b-vdW": 4.58}, {"member": "RhSi (Rh site)", "r²SCAN": 2.85, "PBEsol": 2.84, "RPBE": 2.8, "optB86b-vdW": 2.67}, {"member": "Pd₂Si (Pd site)", "r²SCAN": 1.06, "PBEsol": 1.07, "RPBE": 1.07, "optB86b-vdW": 1.05}, {"member": "TaSi₂ (Ta site)", "r²SCAN": 4.76, "PBEsol": 4.37, "RPBE": 4.42, "optB86b-vdW": 4.32}, {"member": "WSi₂ (W site)", "note": "Its own record lists a doubt.", "r²SCAN": 5.07, "PBEsol": 4.68, "RPBE": 4.67, "optB86b-vdW": 4.56}, {"member": "IrSi (Ir site)", "r²SCAN": 1.81, "PBEsol": 1.78, "RPBE": 1.8, "optB86b-vdW": 1.62}]}, {"quantity": "the migration barrier of the guest and a vacancy as a pair, along the easiest direction, in eV", "methods_and_checks": ["Calculated in the DFT code at 0 K, at r²SCAN's structures, which began from a learned potential's search. The other methods are single points. In compounds, activation energies were on average 51% off the measured ones, and 9 of 10 were too high. That misses our mark for the values."], "members": [{"member": "Ti₅Si₃ (Ti site)", "note": "A host atom's hop limits the path, and atoms can take wrong sites well under its top. Cycles with two host atoms on wrong sites weren't tried, so the barrier is an upper bound. Its own record lists a doubt.", "r²SCAN": 2.81, "PBEsol": 2.75, "RPBE": 2.55, "optB86b-vdW": 2.68}, {"member": "Ni₂Si (Ni site)", "r²SCAN": 1.44, "PBEsol": 1.47, "RPBE": 1.25, "optB86b-vdW": 1.33}, {"member": "Ni₃Si (Ni site)", "note": "A host atom's hop limits the path, and atoms can take wrong sites well under its top. Cycles with two host atoms on wrong sites weren't tried, so the barrier is an upper bound. Its own record lists a doubt.", "r²SCAN": 1.32, "PBEsol": 1.27, "RPBE": 1.11, "optB86b-vdW": 1.16}, {"member": "Mo₃Si (Mo site)", "note": "A host atom's hop limits the path, and atoms can take wrong sites well under its top. Cycles with two host atoms on wrong sites weren't tried, so the barrier is an upper bound. Its own record lists a doubt.", "r²SCAN": 3.53, "PBEsol": 3.49, "RPBE": 3.26, "optB86b-vdW": 3.33}, {"member": "CsCl-type RuSi (Ru site)", "note": "Its own record lists a doubt.", "r²SCAN": 3.64, "PBEsol": 3.63, "RPBE": 3.28, "optB86b-vdW": 3.41}, {"member": "Pd₂Si (Pd site)", "r²SCAN": 1.19, "PBEsol": 1.4, "RPBE": 1.07, "optB86b-vdW": 1.29}], "agreement": {"margin": 0.05, "all methods": {"on_each_member's_sign": {"agree": 6, "disagree": 0}, "on_each_pair's_order": {"agree": 12, "disagree": 1, "too_close_to_tell": 2}}, "PBEsol against r²SCAN": {"on_each_member's_sign": {"agree": 6, "disagree": 0}, "on_each_pair's_order": {"agree": 14, "disagree": 1}, "mean_difference": 0.0133, "mean_absolute_difference_as_percent_of_the_mean_size": 2.9, "mean_absolute_difference_in_changes_between_members_as_percent_of_their_mean_size": 8.0}, "RPBE against r²SCAN": {"on_each_member's_sign": {"agree": 6, "disagree": 0}, "on_each_pair's_order": {"agree": 13, "disagree": 0, "too_close_to_tell": 2}, "mean_difference": -0.235, "mean_absolute_difference_as_percent_of_the_mean_size": 10.1, "mean_absolute_difference_in_changes_between_members_as_percent_of_their_mean_size": 7.4}, "optB86b-vdW against r²SCAN": {"on_each_member's_sign": {"agree": 6, "disagree": 0}, "on_each_pair's_order": {"agree": 13, "disagree": 1, "too_close_to_tell": 1}, "mean_difference": -0.122, "mean_absolute_difference_as_percent_of_the_mean_size": 6.7, "mean_absolute_difference_in_changes_between_members_as_percent_of_their_mean_size": 9.6}}}, {"quantity": "the activation energy at a fixed concentration of vacancies, in eV", "methods_and_checks": ["Calculated in the DFT code at 0 K, at r²SCAN's structures, which began from a learned potential's search. The other methods are single points. In compounds, activation energies were on average 51% off the measured ones, and 9 of 10 were too high. That misses our mark for the values."], "members": [{"member": "Ti₅Si₃ (Ti site)", "note": "A host atom's hop limits the path, and atoms can take wrong sites well under its top. Cycles with two host atoms on wrong sites weren't tried, so the barrier is an upper bound. Its own record lists a doubt.", "r²SCAN": 2.54, "PBEsol": 2.48, "RPBE": 2.29, "optB86b-vdW": 2.43}, {"member": "Ni₂Si (Ni site)", "r²SCAN": 1.07, "PBEsol": 1.11, "RPBE": 0.92, "optB86b-vdW": 1.0}, {"member": "Ni₃Si (Ni site)", "note": "A host atom's hop limits the path, and atoms can take wrong sites well under its top. Cycles with two host atoms on wrong sites weren't tried, so the barrier is an upper bound. Its own record lists a doubt.", "r²SCAN": 0.84, "PBEsol": 0.82, "RPBE": 0.66, "optB86b-vdW": 0.72}, {"member": "Mo₃Si (Mo site)", "note": "A host atom's hop limits the path, and atoms can take wrong sites well under its top. Cycles with two host atoms on wrong sites weren't tried, so the barrier is an upper bound. Its own record lists a doubt.", "r²SCAN": 1.9, "PBEsol": 1.83, "RPBE": 1.64, "optB86b-vdW": 1.69}, {"member": "CsCl-type RuSi (Ru site)", "note": "Its own record lists a doubt.", "r²SCAN": 3.27, "PBEsol": 3.33, "RPBE": 2.99, "optB86b-vdW": 3.12}, {"member": "Pd₂Si (Pd site)", "r²SCAN": 1.14, "PBEsol": 1.3, "RPBE": 1.01, "optB86b-vdW": 1.17}], "agreement": {"margin": 0.05, "all methods": {"on_each_member's_sign": {"agree": 6, "disagree": 0}, "on_each_pair's_order": {"agree": 15, "disagree": 0}}, "PBEsol against r²SCAN": {"on_each_member's_sign": {"agree": 6, "disagree": 0}, "on_each_pair's_order": {"agree": 15, "disagree": 0}, "mean_difference": 0.0183, "mean_absolute_difference_as_percent_of_the_mean_size": 3.8, "mean_absolute_difference_in_changes_between_members_as_percent_of_their_mean_size": 9.1}, "RPBE against r²SCAN": {"on_each_member's_sign": {"agree": 6, "disagree": 0}, "on_each_pair's_order": {"agree": 15, "disagree": 0}, "mean_difference": -0.208, "mean_absolute_difference_as_percent_of_the_mean_size": 11.6, "mean_absolute_difference_in_changes_between_members_as_percent_of_their_mean_size": 6.6}, "optB86b-vdW against r²SCAN": {"on_each_member's_sign": {"agree": 6, "disagree": 0}, "on_each_pair's_order": {"agree": 15, "disagree": 0}, "mean_difference": -0.105, "mean_absolute_difference_as_percent_of_the_mean_size": 6.4, "mean_absolute_difference_in_changes_between_members_as_percent_of_their_mean_size": 8.4}}}, {"quantity": "the binding energy of the lowest pair of the guest and a vacancy, positive where they attract, in eV", "methods_and_checks": ["Calculated in the DFT code at 0 K, at r²SCAN's structures, which began from a learned potential's search. The other methods are single points. In compounds, activation energies were on average 51% off the measured ones, and 9 of 10 were too high. That misses our mark for the values."], "members": [{"member": "Ti₅Si₃ (Ti site)", "note": "A host atom's hop limits the path, and atoms can take wrong sites well under its top. Cycles with two host atoms on wrong sites weren't tried, so the barrier is an upper bound. Its own record lists a doubt.", "r²SCAN": 0.26, "PBEsol": 0.27, "RPBE": 0.25, "optB86b-vdW": 0.25}, {"member": "Ni₂Si (Ni site)", "r²SCAN": 0.37, "PBEsol": 0.36, "RPBE": 0.33, "optB86b-vdW": 0.33}, {"member": "Ni₃Si (Ni site)", "note": "A host atom's hop limits the path, and atoms can take wrong sites well under its top. Cycles with two host atoms on wrong sites weren't tried, so the barrier is an upper bound. Its own record lists a doubt.", "r²SCAN": 0.48, "PBEsol": 0.46, "RPBE": 0.45, "optB86b-vdW": 0.44}, {"member": "Mo₃Si (Mo site)", "note": "A host atom's hop limits the path, and atoms can take wrong sites well under its top. Cycles with two host atoms on wrong sites weren't tried, so the barrier is an upper bound. Its own record lists a doubt.", "r²SCAN": 1.64, "PBEsol": 1.65, "RPBE": 1.63, "optB86b-vdW": 1.64}, {"member": "CsCl-type RuSi (Ru site)", "note": "Its own record lists a doubt.", "r²SCAN": 0.37, "PBEsol": 0.3, "RPBE": 0.29, "optB86b-vdW": 0.29}, {"member": "Pd₂Si (Pd site)", "r²SCAN": 0.04, "PBEsol": 0.1, "RPBE": 0.05, "optB86b-vdW": 0.13}], "agreement": {"margin": 0.05, "all methods": {"on_each_member's_sign": {"agree": 5, "disagree": 0, "too_close_to_tell": 1}, "on_each_pair's_order": {"agree": 13, "disagree": 0, "too_close_to_tell": 2}}, "PBEsol against r²SCAN": {"on_each_member's_sign": {"agree": 5, "disagree": 0, "too_close_to_tell": 1}, "on_each_pair's_order": {"agree": 13, "disagree": 0, "too_close_to_tell": 2}, "mean_difference": -0.00333, "mean_absolute_difference_as_percent_of_the_mean_size": 5.7, "mean_absolute_difference_in_changes_between_members_as_percent_of_their_mean_size": 8.8}, "RPBE against r²SCAN": {"on_each_member's_sign": {"agree": 5, "disagree": 0, "too_close_to_tell": 1}, "on_each_pair's_order": {"agree": 13, "disagree": 0, "too_close_to_tell": 2}, "mean_difference": -0.0267, "mean_absolute_difference_as_percent_of_the_mean_size": 5.7, "mean_absolute_difference_in_changes_between_members_as_percent_of_their_mean_size": 6.5}, "optB86b-vdW against r²SCAN": {"on_each_member's_sign": {"agree": 5, "disagree": 0, "too_close_to_tell": 1}, "on_each_pair's_order": {"agree": 13, "disagree": 0, "too_close_to_tell": 2}, "mean_difference": -0.0133, "mean_absolute_difference_as_percent_of_the_mean_size": 8.2, "mean_absolute_difference_in_changes_between_members_as_percent_of_their_mean_size": 11.5}}}]}